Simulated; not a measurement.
{"what": "Modifying a surface, as before an etch: added Br, on bare Si₀.₅Ge₀.₅(100), with buckled dimers (p(2×2))", "coverage": "16 Br atoms in the cell, which is 13.1 per nm², or 2 for each (1×1) cell of the unreconstructed face", "series": "The coverage changes, through 2, 4, 6, 8, 10, 12 and 16 in the cell.", "method": "Plane-wave PAW DFT in our DFT code, with a smooth cutoff centred on 570 eV, a Γ-centred 3×3 mesh, a dipole correction, and Gaussian smearing of 0.02 eV, extrapolated to zero. Slabs and gases were relaxed in r²SCAN+rVV10. RPBE, rev-vdW-DF2 and HSE06 are single points on the r²SCAN+rVV10 structures and lattice, and of those only rev-vdW-DF2 has dispersion. The cell keeps the untreated lattice, so a modified layer can be strained. Energies have no zero-point, thermal or spin–orbit terms, and none is a barrier. Each slab's energy had a search for lower electronic states, spin-polarised ones included (a lighter one in HSE06). Each gas is the lowest of a few shapes, in each functional's own lowest spin, which needn't be the measured ground state.", "starting_surface": "Ge₂₈H₁₆Si₂₈, over 122.5 Å². The slab was cut from the bulk crystal, with 7 atomic layers and an H-capped back. The lowest 2 layers and their H are held. The alloy is one random arrangement, with each layer half Ge and every dimer Si–Ge, whereas Ge gathers at a real face.", "search": "Basin hopping with short anneals, on the learned potentials PET-MAD-XS and PET-MAD-S (1.6), which have no spin, tried 10,473 structures, with the added atoms on the surface, in its bonds and beneath it. From the lowest, 400 more were tried on another learned potential. In at least one round the lowest there didn't count, as part of its layer had come off or stood too high. The lowest structures at a neighbouring coverage (after a further search) and with other added elements were also tried here, first on a learned potential. The structure shown was missed by this coverage's own search, and made from the lowest with another element in the added one's place. The surface's own atoms could move, but none was added or lost. A structure didn't count if a molecule had come off, if two like added atoms had bonded, if one lay among the held atoms, or if it stood over 6 Å above the starting top. In a rebuilt layer Si and Ge could change places, so its mean, and its step from a plain overlayer, can include that gain. DFT calculated 21 of them and relaxed 9, with PET-MAD-S choosing the optimiser's steps. The lowest in this cell needn't be the real surface's form, nor one that it can reach.", "known_errors": "This kind's check against measurements passed for structures, and missed for energies and levels. In r²SCAN+rVV10, 25 bond lengths of adatoms on metals, Si and Ge were off by a mean 1.3% (0.03 Å), and the commonest site was right in all 30 layers, though for I on Ni(100) the lowest structure was a rebuilt one, and not the measured overlayer. It overbound H, O, Cl and I on metals by a mean 12% of the bond to the free atom (0.41 eV in 14 cases, against a mark of 8%), and by 28% in the four with a halogen. On those 14, rev-vdW-DF2 erred by 12% and RPBE by 5%. They take the lowest calculated coverage, which can be below the measured one. In r²SCAN+rVV10, eight changes of a work function, ionisation energy or electron affinity were off by a mean 38% (0.51 eV, against a mark of 25%), and 11 of 12 measured signs were right. The largest error was 87% (2.6 eV), for O on diamond, where the search found a rebuilt layer that the real surface needn't have. No binding energy was checked on a semiconductor. Against nine measured enthalpies of reactions among main-group gases, the bare electronic energies were off by a mean 2% (0.16 eV) in r²SCAN+rVV10, 8% in RPBE, 5% in rev-vdW-DF2 and 2% in HSE06. Against four of tungsten's fluorides, which also lack spin–orbit coupling, r²SCAN+rVV10 overbound by a mean 7% (0.9 eV). Removal energies haven't been checked against measurements, and aren't etch rates. They can jump by several eV between coverages, with how well the hole heals. Of about 1,600 whose remaining atoms another calculation also reached, a fifth were over 10% lower with the rest in its lowest known form. RPBE's removal energies can be far below the others'. In one test each on Si, TiN and HfO₂, relaxing the slabs in RPBE at its own volume raised them by 1, 5 and 19% (up to 0.65 eV), which closed under a fifth of that difference. A second search, twice as hard and from another seed, ended over 0.05 eV a cell above or below the first in 3 of 78 plain overlayers, and in 33 of 76 rebuilt layers. Those 33 differed by a median 3% of the mean reaction energy (0.04 eV), and four by over 10%. On the same structures and one k-point, VASP differed from our DFT code by a mean 0.7% in both 173 reaction energies (0.01 eV) and 100 removal energies (0.03 eV). Lower structures can still have been missed. A rebuilt layer's shift of levels depends on the structure that its search ended in, which all the methods share. In 76 such layers a second search moved it by a mean 22% (0.24 eV) in r²SCAN+rVV10, and by up to 2 eV, with a change of sign. It moved 78 plain overlayers' shifts by a mean 4%, and seven of those by 0.05 to 0.5 eV.", "lowest_structure_in_r²SCAN+rVV10": "Back bonds broken in the cell: 9. Added atoms that lie beneath a neighbour: 0. Atoms other than H, N, O, S and halogens that lie over 1.2 Å from the starting places that they best match: 3 Ge (up to 4.6 Å) and 3 Si (up to 6.2 Å; 2 lifted by over 1.5 Å, and at most 4.5). New bonds among the surface's own atoms: 3 Ge–Ge, 1 Ge–Si and 1 Si–Si.", "reaction_energies_eV (negative is downhill)": [{"reaction": "1/2 Br₂(g) → Br(surface)", "mean_from_the_starting_surface": {"r²SCAN+rVV10": -1.65, "RPBE": -1.11, "rev-vdW-DF2": -1.48, "HSE06": -1.4}, "methods_on_its_sign": "they agree", "mean_from_12_to_16_in_the_cell": {"r²SCAN+rVV10": -1.2, "RPBE": -0.6, "rev-vdW-DF2": -1.05, "HSE06": -0.91}}, {"reaction": "Br(g) → Br(surface)", "mean_from_the_starting_surface": {"r²SCAN+rVV10": -2.82, "RPBE": -2.23, "rev-vdW-DF2": -2.72, "HSE06": -2.53}, "methods_on_its_sign": "they agree"}, {"reaction": "HBr(g) → Br(surface) + 1/2 H₂(g)", "mean_from_the_starting_surface": {"r²SCAN+rVV10": -1.13, "RPBE": -0.63, "rev-vdW-DF2": -1.03, "HSE06": -0.85}, "methods_on_its_sign": "they agree"}], "taking_off_an_atom": {"about": "The energy to take one atom of the surface into the gas, alone or with ligands from within 5 Å. PET-MAD-S ranked up to 12 unlike atoms that have enough within that reach, mostly with only their own and the nearest others, and DFT relaxed what the easiest of those left behind. That had no further search, so each value is an upper bound on its reaction's energy in this cell. A lone atom was taken from a modified site. Bonds and moves are net changes, since a like atom can drop into the hole. Only these products were tried.", "from_this_surface": [{"leaves_as": "SiBr₃(g)", "its_unpaired_electrons_in_r²SCAN+rVV10": 1, "energy_eV": {"r²SCAN+rVV10": 2.38, "RPBE": 0.96, "rev-vdW-DF2": 2.27, "HSE06": 1.7}, "methods_on_the_sign": "they agree", "bonds_cut": {"Ge–Si": 1}, "its_ligands": "It had 3 of its 3 ligands already.", "atoms_tried": 4, "largest_move_of_the_rest_Å": 0.62}, {"leaves_as": "GeBr₂(g)", "its_unpaired_electrons_in_r²SCAN+rVV10": 0, "energy_eV": {"r²SCAN+rVV10": 1.17, "RPBE": -0.03, "rev-vdW-DF2": 0.9, "HSE06": 0.52}, "methods_on_the_sign": "too near zero to tell", "bonds_cut": {"Ge–Ge": 1, "Ge–Si": 1}, "net_bonds_gained_by_the_rest": {"Ge–Si": 1}, "its_ligands": "It had 2 of its 2 ligands already.", "atoms_tried": 4, "largest_move_of_the_rest_Å": 3.55}, {"leaves_as": "SiBr₄(g)", "its_unpaired_electrons_in_r²SCAN+rVV10": 0, "energy_eV": {"r²SCAN+rVV10": 0.53, "RPBE": -1.29, "rev-vdW-DF2": 0.35, "HSE06": -0.5}, "methods_on_the_sign": "they disagree, though the two with dispersion agree", "bonds_cut": {"Ge–Si": 1, "Ge–Br": 1}, "its_ligands": "It had 3 of its 4 ligands, and took 1 from other atoms.", "atoms_tried": 4, "largest_move_of_the_rest_Å": 1.27}, {"leaves_as": "GeBr₄(g)", "its_unpaired_electrons_in_r²SCAN+rVV10": 0, "energy_eV": {"r²SCAN+rVV10": 2.38, "RPBE": 0.38, "rev-vdW-DF2": 2.39, "HSE06": 1.33}, "methods_on_the_sign": "they agree", "bonds_cut": {"Ge–Ge": 1, "Ge–Si": 1, "Si–Br": 2}, "net_bonds_gained_by_the_rest": {"Ge–Si": 1}, "its_ligands": "It had 2 of its 4 ligands, and took 2 from other atoms.", "atoms_tried": 4, "largest_move_of_the_rest_Å": 3.35, "with_the_rest_in_its_lowest_known_form": {"about": "Another calculation reached a lower structure of the remaining atoms, by taking GeBr₄ off the surface with added Br (16 in the cell), in another structure of that surface. Getting there from this one may take several hops, which weren't calculated.", "energy_eV": {"r²SCAN+rVV10": 2.21, "RPBE": -0.62, "rev-vdW-DF2": 1.97, "HSE06": 0.71}}}], "from_the_starting_surface": [{"leaves_as": "Si(g)", "its_unpaired_electrons_in_r²SCAN+rVV10": 2, "energy_eV": {"r²SCAN+rVV10": 5.72, "RPBE": 4.77, "rev-vdW-DF2": 5.21, "HSE06": 5.53}, "methods_on_the_sign": "they agree", "bonds_cut": {"Ge–Si": 3}, "atoms_tried": 8, "largest_move_of_the_rest_Å": 0.72}, {"leaves_as": "Ge(g)", "its_unpaired_electrons_in_r²SCAN+rVV10": 2, "energy_eV": {"r²SCAN+rVV10": 5.24, "RPBE": 4.19, "rev-vdW-DF2": 4.74, "HSE06": 4.98}, "methods_on_the_sign": "they agree", "bonds_cut": {"Ge–Ge": 3, "Ge–Si": 1}, "net_bonds_gained_by_the_rest": {"Ge–Si": 1}, "atoms_tried": 8, "largest_move_of_the_rest_Å": 2.6}]}, "the_modified_layer": {"about": "All in r²SCAN+rVV10, as means over each group. For the surface's own atoms, two numbers are the values before and after the modification. Bonds are judged by distance. A back bond joins two of the starting surface's atoms, other than H and terminal groups, and counts as broken once it's 25% longer or another atom has gone into it. ICOHP (more negative for a stronger covalent bond, and not a bond energy) and the bond order ICOBI come from our DFT code's own, still provisional projection, and compare only between bonds of the same elements. Bader's charges are left out where their basins are in doubt. Löwdin's depend on the projection, and show only trends.", "added_atoms": [{"atoms": "12 Br, bonded to 1 Si", "height_over_those_Å": 1.2, "Bader_charge_e": -0.67, "Löwdin_charge_e": -0.13, "Br–Si": {"length_Å": 2.218, "range_Å": [2.2, 2.26], "ICOHP_eV": -6.39, "ICOBI": 0.91}}, {"atoms": "4 Br, bonded to 1 Ge", "height_over_those_Å": 1.2, "Bader_charge_e": -0.45, "Löwdin_charge_e": -0.17, "Br–Ge": {"length_Å": 2.338, "ICOHP_eV": -5.37, "ICOBI": 0.86}}], "lowest_and_highest_added_atom_over_the_starting_top_Å": [-0.67, 4.56], "mean_distance_to_the_nearest_like_added_atom_Å": {"Br": 3.4}, "the_surface's_atoms": [{"atoms": "2 Ge, bonded to 1 Br of the added atoms", "rise_Å": 0.19, "Bader_charge_e": [0.06, 0.41], "change_of_Löwdin_charge_e": 0.37, "back_bonds_an_atom": {"before": 3.0, "kept": 2.0, "broken": 1.0, "new": {"Ge": 1.0}}, "kept_back_bonds": {"to": "Ge, Si", "length_Å": [2.51, 2.504], "ICOHP_eV": [-4.65, -4.71], "ICOBI": [0.875, 0.812]}}, {"atoms": "1 Ge, bonded to 2 Br of the added atoms", "rise_Å": 0.98, "Bader_charge_e": [0.02, 0.69], "change_of_Löwdin_charge_e": 0.45, "back_bonds_an_atom": {"before": 3.0, "kept": 2.0, "broken": 1.0}, "kept_back_bonds": {"to": "Ge, Si", "length_Å": [2.485, 2.504], "ICOHP_eV": [-4.83, -4.79], "ICOBI": [0.918, 0.768]}}, {"atoms": "6 Si, bonded to 1 Br of the added atoms", "rise_Å": 0.07, "Bader_charge_e": [0.09, 0.68], "change_of_Löwdin_charge_e": 0.16, "back_bonds_an_atom": {"before": 3.7, "kept": 2.5, "broken": 1.2, "new": {"Ge": 0.2, "Si": 0.3}}, "kept_back_bonds": {"to": "Ge, Si", "length_Å": [2.377, 2.374], "ICOHP_eV": [-5.41, -5.4], "ICOBI": [0.918, 0.881]}}, {"atoms": "2 lifted Si, bonded to 3 Br of the added atoms", "rise_Å": 4.2, "Bader_charge_e": [0.03, 2.1], "change_of_Löwdin_charge_e": 0.46, "back_bonds_an_atom": {"before": 3.0, "kept": 1.0, "broken": 2.0}, "kept_back_bonds": {"to": "Ge", "length_Å": [2.449, 2.467], "ICOHP_eV": [-5.08, -4.89], "ICOBI": [0.992, 0.769]}}], "broken_back_bonds_in_the_cell": 9}, "levels_eV": {"about": "The edges are the highest filled and lowest empty levels on the mesh, from the vacuum over the top face. The whole slab's are often states of its untreated back, so the upper half's take only levels with a third or more of their weight above about the starting slab's middle, and can jump by 1 eV or more as a level crosses that share. They are a thin slab's, which may be surface states, and aren't the bulk's ionisation energy or electron affinity.", "edges": {"r²SCAN+rVV10": {"before": {"whole_slab": [-5.28, -4.82], "upper_half": [-5.28, -4.82]}, "after": {"whole_slab": [-6.05, -4.66], "upper_half": [-6.05, -4.66]}}, "HSE06": {"before": {"whole_slab": [-5.42, -4.61], "upper_half": [-5.42, -4.61]}, "after": {"whole_slab": [-6.32, -4.53], "upper_half": [-6.32, -4.53]}}}, "rise_of_the_vacuum_level_over_the_held_atoms'_potential": {"r²SCAN+rVV10": 0.7, "RPBE": 0.72, "rev-vdW-DF2": 0.74, "HSE06": 0.83}}, "other_structures": {"others_that_r²SCAN+rVV10_relaxed_to_within_0.01_to_0.2_eV_a_cell": 0, "some_with_other_sites_or_bonds (which needn't be the next lowest)": [{"r²SCAN+rVV10_energy_above_this_one_eV_a_cell": 0.33, "added_atoms": "10 Br bonded to 1 Si; 5 Br bonded to 1 Ge; 1 Br bonded to 1 Ge, with at least one of those over 0.6 Å above it. Broken bonds of the surface's own: 11. New ones: 7."}]}, "structure": {"about": "Relaxed in r²SCAN+rVV10, in Cartesian Å, and without its 48 deepest atoms.", "cell": [[11.067, 0.0, 0.0], [0.0, 11.067, 0.0], [0.0, 0.0, 29.0]], "added": ["Br 1.39 6.53 16.10", "Br 8.38 5.12 16.08", "Br 6.82 1.96 15.88", "Br 4.86 4.99 15.81", "Br 10.06 8.96 15.14", "Br 2.46 9.56 14.49", "Br 3.55 2.00 14.08", "Br 9.62 2.10 13.19", "Br 6.25 10.48 13.11", "Br 1.87 4.75 12.98", "Br 9.49 5.99 12.96", "Br 4.84 7.14 12.78", "Br 10.38 10.02 11.91", "Br 1.60 1.51 11.51", "Br 2.60 8.92 10.95", "Br 8.01 8.34 10.87"], "others": ["Si 6.72 4.03 15.12", "Si 0.90 8.01 14.54", "Ge 6.60 3.92 12.68", "Ge 0.63 6.65 12.48", "Ge 4.65 2.44 12.06", "Ge 8.49 3.06 11.39", "Si 5.64 5.64 11.35", "Si 5.52 0.35 11.23", "Ge 4.17 4.11 10.21", "Ge 0.64 6.33 9.98", "Ge 7.20 1.45 9.94", "Si 4.26 9.94 9.81", "Ge 9.93 4.41 9.80", "Si 6.82 6.84 9.74", "Si 10.40 10.27 9.68", "Si 0.98 0.95 9.46", "Ge 2.59 5.36 8.74", "Ge 5.61 2.84 8.60", "Ge 0.02 8.28 8.55", "Si 5.46 8.32 8.54", "Ge 8.46 11.05 8.50", "Si 8.29 5.55 8.43", "Si 11.03 2.77 8.37", "Si 2.82 0.02 8.34"]}, "beyond_DFT": {"method": "The RPA is exact exchange and the random-phase approximation's correlation on PBEsol's orbitals, in our DFT code, as single points without spin on the r²SCAN+rVV10 structures, and rSE adds renormalised single excitations. The slabs have one shifted k-point, or 2×2 where that needed a large correction, and 10 Å or more of vacuum, and the response a cutoff of 200 eV, with our DFT code's own corrections for the mesh and that cutoff. A 2×2 mesh moved three such energies by at most 2%, and six with large corrections by 1 to 22% (about 0.02 eV at most). 400 eV moved three on Si(100) by about 1%. These values haven't been checked against measurements.", "k_mesh": "1×1", "reaction": "1/2 Br₂(g) → Br(surface)", "mean_from_the_starting_surface_eV": {"RPA": -1.52, "RPA+rSE": -1.61}}, "run_times": ["r²SCAN+rVV10 relaxation of the starting surface in our DFT code, with other functionals' single points (72 atoms): 2,432 s on 16 vCPUs (Intel Xeon).", "r²SCAN+rVV10 relaxations of a gas in our DFT code, with other functionals' single points, 10 runs (1 to 5 atoms): 29 to 625 s each on 8 vCPUs (AMD EPYC, Intel Xeon).", "relaxations with the treatment undone, on the learned potential PET-MAD-S (1.6): 23 s on 16 vCPUs (AMD EPYC 9755).", "r²SCAN+rVV10 relaxations of the surfaces that products leave behind, in our DFT code, with other functionals' single points (71 atoms): 6,464 s on 16 vCPUs (AMD EPYC).", "HSE06 single points in our DFT code, from r²SCAN+rVV10's states (71 atoms): 4,249 s on 32 vCPUs (AMD EPYC 9755).", "basin hopping on the learned potentials PET-MAD-XS and PET-MAD-S (1.6), 4 runs (88 atoms): 1,670 to 3,535 s each on 16 vCPUs (AMD EPYC, Intel Xeon).", "random changes to structures, with no calculation, 2 runs: 5 s each on 4 vCPUs (AMD EPYC).", "relaxations with a learned potential, and not DFT, 6 runs (88 atoms): 1 to 25 s each on one shared H100.", "r²SCAN+rVV10 relaxations of a coverage's candidates in our DFT code, with other functionals' single points, 2 runs (88 atoms): 683 to 2,747 s each on 16 vCPUs (AMD EPYC, Intel Xeon).", "r²SCAN+rVV10 relaxations of the surfaces that products leave behind, in our DFT code, with other functionals' single points (84 atoms): 2,331 s on 32 vCPUs (AMD EPYC).", "HSE06 single points in our DFT code, from r²SCAN+rVV10's states (88 atoms): 168 s on one H100.", "a look for atoms to remove, on the learned potential PET-MAD-S (1.6): 146 s on 32 vCPUs (AMD EPYC 9755).", "the RPA on PBEsol's orbitals, in our DFT code, 3 runs (2 to 88 atoms): 18 to 89 s each on one H100."]}